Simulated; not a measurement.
{"step": "CHNH2* → NH2* + CH*", "face": "TiN(100)", "about": "Part of a network of reactions for the thermal atomic layer deposition of TiN on itself. The slab was cut from the crystal at rev-vdW-DF2's lattice (a = 4.230 Å), and is 6.4 Å thick, with its lowest 50% of atoms held and N and Ti outermost. In rev-vdW-DF2 it had the lowest surface energy of 6 endings with the film's own formula, of 6 low-index faces that aren't polar, each in its smallest cell. In rev-vdW-DF2's tests of this slab with Cl, CO and an adatom, a finer k-mesh than the energies' moved an energy of adsorption by up to 0.03 eV (1.4%), a wider cell (where the site was the same) by 0.010 eV (0.5%), and more held layers by 0.12 eV (6.2%), where the percentages are of those energies' mean size. Its low work function can bring the program's warning of density in the vacuum, but 7.5 Å more vacuum moved the energies of NH₃, NH₂ and Br by under 0.001 eV (0.1% of their binding). Vibrations are taken on a rigid slab, so by the reduced mass the stretch of a bond to one of its N, other than H's, can be a quarter or more too low.", "method": "Plane-wave PAW DFT in our DFT code. rev-vdW-DF2 made the structures and vibrations, from starts that learned potentials proposed, and r²SCAN+rVV10, optB88-vdW and RPBE are single points on those structures. optB88-vdW is close kin to rev-vdW-DF2, so their agreement shows little, and RPBE has no dispersion, so it binds large fragments too weakly. A star marks what is adsorbed. Each fragment is alone in its cell on a clean face, where a film that grows is crowded and rough. Energies are electronic, with no zero-point energy unless they say so. The slab is Ti48N48, with its lowest 48 atoms held, in a cell of 1.07 nm² by 22.5 Å, with a dipole correction. Its k-mesh is 2×2 shifted for structures and 3×3 for energies, which are extrapolated from a Gaussian smearing of 0.2 eV. Each energy had a search for lower electronic states. rev-vdW-DF2's also tested for a magnet, and the other methods have spin only where it found one. Wavenumbers are with the slab held still, so by the reduced mass the stretch of a bond to one of its atoms is too low, by up to about half where that atom is much the lighter. Reactants and products are each at their lowest found, and apart, from runs that aren't among those timed here. Atoms count as bonded within 1.22 times the sum of their covalent radii plus 0.1 Å, and hollows of different stacking aren't told apart.", "search": "The learned potential PET-MAD began 18 scans and 40 guesses with the bonds half made, and refined the lowest, which it also tried at 24 other places. Another learned potential climbed from 32 copies of the lowest tops. DFT tried 1 of the lowest paths, and a lower one may exist. Moves between sites and conformers are taken to be faster than the step. One calculator jumped between all these structures, which is the likely cause of any warning on its trajectory's energy.", "known_errors": ["Against 15 barriers of small molecules on Ru, Rh, Ir and NiAl, derived from measurements (three are those of functionals that match molecular beams, one of them RPBE), the mean absolute error was 0.41 eV (46% of the mean size) in rev-vdW-DF2, 0.50 (55%) in r²SCAN+rVV10, 0.35 (39%) in optB88-vdW and 0.16 (18%) in RPBE. On average rev-vdW-DF2 put the 7 from the gas 0.56 eV (77%) too low, the 5 splittings on the surface 0.29 eV (31%) too low and the 3 recombinations 0.28 eV (22%) too high. In rev-vdW-DF2, 29 differences between them of over 0.2 eV (0.87 on average) were 58% off, and 86% had the right sign. So rev-vdW-DF2 missed our pass mark (0.2 eV and 25%, with differences under 50% off and 85% right in sign). RPBE met it. Trends between faces are barely tested. No measured case had a halogen, a precursor or a large ligand, or was on Mo or a silicide.", "A random 162 steps were searched again on PET-MAD alone, about three times as hard and from another seed. In rev-vdW-DF2 its top was over 0.1 eV lower (about 14% of a typical barrier) in 24, and that much higher in 11. Only 10 of the lower ones were converged saddles that lead to the products, and those were at most 0.5 eV lower.", "As a test of the program alone, VASP made r²SCAN+rVV10 single points on the same structures for 1099 steps of smaller fragments without spin. Its barriers differed from our DFT code's by a mean 0.004 eV (0.6% of their mean size), and by at most 0.03."], "outcome": "The top is a saddle that was converged on DFT's forces, with a negative curvature along its mode. DFT relaxations from its two sides gave the structures before and after it. Those could stop at 0.05 eV/Å, so either may be a shelf and no true minimum.", "top_above_the_reactants_eV": {"rev-vdW-DF2": 0.97, "r²SCAN+rVV10": 0.96, "optB88-vdW": 0.9, "RPBE": 0.93, "range": "0.07 eV, 7% of their mean size (0.07 eV without RPBE)"}, "reaction_energy_eV": {"rev-vdW-DF2": 0.28, "r²SCAN+rVV10": 0.1, "optB88-vdW": 0.18, "RPBE": 0.14, "range": "0.18 eV, 103% of their mean size (0.18 eV without RPBE)", "signs": "agree"}, "rates": {"about": "By transition-state theory, at kT/h over the highest in free energy of the top and the two sides, with no tunnelling, diffusion or count of equivalent paths. Where two fragments meet, a constant is per site, and is to be multiplied by both coverages. The adsorbate's atoms vibrate harmonically on a rigid slab, with imaginary modes and those under 50 cm⁻¹ raised to that, which understates the entropy of what is loosely bound.", "°C": [200, 300, 400], "forward": {"rev-vdW-DF2_zero_point_change_to_the_top_eV": -0.13, "rev-vdW-DF2_prefactor_over_the_top_at_300_°C_per_s": "2.4e+13", "log10_rate_constant_per_s": {"rev-vdW-DF2": [4.3, 6.0, 7.2], "r²SCAN+rVV10": [4.4, 6.0, 7.2], "optB88-vdW": [5.0, 6.6, 7.7], "RPBE": [4.7, 6.3, 7.5], "range": [0.7, 0.6, 0.5], "range_without_RPBE": [0.7, 0.6, 0.5]}}, "backward": {"rev-vdW-DF2_zero_point_change_to_the_top_eV": 0.03, "rev-vdW-DF2_prefactor_over_the_top_at_300_°C_per_s": "1.8e+12", "log10_rate_constant_per_s": {"rev-vdW-DF2": [4.6, 5.9, 6.9], "r²SCAN+rVV10": [2.8, 4.4, 5.5], "optB88-vdW": [4.2, 5.6, 6.6], "RPBE": [3.5, 5.0, 6.1], "range": [1.8, 1.5, 1.4], "range_without_RPBE": [1.8, 1.5, 1.4]}}}, "in_rev-vdW-DF2": {"apart": {"CHNH2*": "C to 1 N and 1 Ti; N to 1 Ti", "CH*": "C to 1 N and 2 Ti", "NH2*": "N to 1 Ti"}, "along_the_path": {"before": {"eV_against_the_top_on_the_structures_mesh": -0.98, "parting_C1–N3_Å": 1.48, "bonded": "C to 1 N and 1 Ti; N to 1 Ti"}, "top": {"eV_against_the_top_on_the_structures_mesh": 0.0, "parting_C1–N3_Å": 2.25, "bonded": "C to 1 N and 3 Ti; N to 1 Ti"}, "after": {"eV_against_the_top_on_the_structures_mesh": -0.54, "parting_C1–N3_Å": 3.04, "bonded": "C to 1 N and 2 Ti; N to 1 Ti"}}, "at_the_top": {"bonds_to_the_slab_Å": {"C1–N(s)": [1.37], "C1–Ti(s)": [2.1, 2.65, 2.67], "N3–Ti(s)": [2.04]}, "own_bonds_Å": {"C1–H2": 1.1, "N3–H4": 1.02, "N3–H5": 1.02}, "bader_charge_e": -0.32, "bader_charges_e": {"C1": 0.09, "H2": 0.02, "N3": -1.1, "H4": 0.33, "H5": 0.34}, "work_function_eV": {"clean": 3.17, "with_it": 3.14}, "d_band_centre_of_the_bonded_atoms_when_clean_eV": 0.79, "largest_move_of_a_slab_atom_Å": 0.26, "wavenumbers_cm-1": "278i 147 215 414 435 497 504 537 752 833 1056 1473 2916 3386 3490", "structure_Å": "C1 0.00 0.00 1.25; H2 0.51 -0.45 2.12; N3 -1.90 -0.88 2.08; H4 -1.61 -1.64 2.69; H5 -2.13 -0.06 2.64; Ti(s) -2.17 -1.00 0.06; Ti(s) -0.38 1.61 -0.06; Ti(s) 2.25 -0.11 -0.15; N(s) 0.09 -0.62 0.03"}}, "run_times": ["a search for a fragment's poses with the learned potential PET-MAD (101 atoms): 156 s on 16 vCPUs (Intel Xeon).", "a search for a step's saddles with the learned potential PET-MAD (101 atoms): 957 s on 16 vCPUs (Intel Xeon).", "rev-vdW-DF2 search for a saddle and its ends in our DFT code, with the learned potential PET-MAD choosing the steps (101 atoms): 698 s on 16 vCPUs (Intel Xeon).", "rev-vdW-DF2 relaxation of a slab in our DFT code (96 atoms): 72 s on 16 vCPUs (Intel Xeon).", "rev-vdW-DF2 single point on a slab in our DFT code, with a search for lower electronic states, 3 runs (96 to 101 atoms): 50 to 317 s each on 16 vCPUs (AMD EPYC, Intel Xeon).", "r²SCAN+rVV10 single point on a slab in our DFT code, with a search for lower electronic states, 2 runs (96 to 101 atoms): 131 to 141 s each on 16 vCPUs (AMD EPYC).", "optB88-vdW single point on a slab in our DFT code, with a search for lower electronic states, 2 runs (96 to 101 atoms): 105 to 196 s each on 16 vCPUs (Intel Xeon).", "RPBE single point on a slab in our DFT code, with a search for lower electronic states, 2 runs (96 to 101 atoms): 47 to 64 s each on 16 vCPUs (AMD EPYC, Intel Xeon).", "searches for saddles and their ends with a learned potential, and not DFT (101 atoms): 22 s on one shared H100.", "rev-vdW-DF2 force constants of an adsorbate by finite differences in our DFT code (101 atoms): 1,297 s on 16 vCPUs (Intel Xeon)."]}